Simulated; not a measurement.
{"formula": "Mn2B", "space_group": "I4/mcm", "property": "vacancy", "of": {"defect": "B vacancy", "charge": 0}, "method": {"name": "r²SCAN supercell, relaxed in a fixed cell", "program": "dft", "known_error": "In 25 pure metals the vacancy's energy was 0.3 eV from the measured one on average and up to 1.1 eV off; no alloy or metallic compound was checked, and of magnetic compounds only two oxides, whose O vacancies were 0.3 and 0.9 eV too high."}, "notes": ["It is in a ferrimagnetic supercell of 96 atoms that repeats every 10.2 Å.", "In the compound the chemical potential of B is at most its element's, and wherever it is lower, the vacancy costs less by as much.", "The remaining notes are on the crystal's structure and ground state.", "r²SCAN can give a metal moments that are too large, or that the real one lacks, and can choose the wrong order."], "caution": "Some of these results are doubtful; see the notes after them.", "values": {"formation_energy_with_its_atom_put_in_its_element_eV": 1.76, "the_same_with_no_atom_moved_eV": 1.92, "element_as": "α-rhombohedral B (space group R-3m)", "change_of_net_moment_muB": null}, "structure": {"cell": {"a": 5.097, "c": 4.229}, "sites": [["Mn", "8h", 0.1625, 0.6625, 0], ["B", "4a", 0, 0, 0.25]], "relaxed_in": "r²SCAN", "starting_structure": "a measured one from the Crystallography Open Database"}, "ground_state": {"method": "r²SCAN", "program": "dft", "energy_above_hull_meV_per_atom": 40, "magnetic_order": "ferrimagnetic"}, "notes_on_the_results": {"notes": ["Relaxing moves the nearest atoms: 2 B by 0.06 Å outwards on average; 8 Mn by 0.01 Å inwards on average.", "It changes the crystal's net moment by −1.89 μB. The supercell loses most of its net moment, so a lone defect's effect on the moment may be very different.", "A learned potential (PET-OMat) gave DFT its first guess, and found no other low minimum by pushing the atoms around this vacancy.", "The remaining notes are on the crystal's structure and ground state.", "In its magnetic order, a distortion strains the crystal by up to 1.0% and shifts atoms by up to 0.01 Å, which is averaged out in the structure that is given."]}, "run_times": {"this_property": ["The learned potential PET-OMat, relaxations of a supercell with a vacancy (95 atoms, 1 defect position): 28 s on 16 vCPUs (Intel Xeon).", "r²SCAN relaxation in a fixed cell, 2 runs (16 k-points, spin-polarised, 5 steps): 3.5 min (96 atoms) and 4.6 min (95 atoms) on 16 vCPUs (AMD EPYC).", "r²SCAN single point, 2 runs (spin-polarised): 42 s (6 atoms, 3,072 k-points) and 2.5 min (95 atoms, 16 k-points) on 16 vCPUs (AMD EPYC).", "r²SCAN single point (6 atoms, 256 k-points, spin-polarised): 11 s on 4 vCPUs (AMD EPYC).", "r²SCAN single point (95 atoms, 192 k-points, spin-polarised): 8.7 min on 32 vCPUs (AMD EPYC).", "Together these used 7.8 vCPU-hours.", "Its runs, timed or not, include those on the perfect crystal, but not any shared ones behind its element's energy."]}}